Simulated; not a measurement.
{"formula": "Ge3N4", "space_group": "P6_3/m", "property": "lattice thermal conductivity", "of": {"temperature_K": 300}, "method": {"name": "the phonons' Boltzmann equation with three-phonon, four-phonon and isotope scattering, and wave-like tunnelling between branches, on forces from r²SCAN", "program": "The DFT code, phono3py 4.13 and FourPhonon 1.3, with our own scripts for the force constants", "known_error": "In our test of r²SCAN near 300 K on 44 crystals that are bonded in three dimensions, it lay typically 13% above single crystals' measured values and 50% above polycrystals', and one in ten was off by a factor of 2."}, "notes": ["The conductivity is a mean over directions, for the perfect lattice as it is at 0 K, whether or not that survives to this temperature.", "The force constants were fitted to the forces in 86 randomly displaced supercells, with Born charges found by perturbation theory with r²SCAN.", "The strongest bonds set the cubic forces' share, which says little of a loosely held atom.", "The carriers' medians are weighted by the heat that each mode carries, and that of the free path needn't be the product of the other two. These medians follow whichever modes still carry the heat, so more scattering can raise them.", "The carriers' speed along a direction is only its part that way, and the figures that name no direction are of the mean.", "Branches are counted from the lowest at each wavevector.", "The phonons' mesh has 735 wavevectors, and a listed mode's share of the heat is that of all its equivalent wavevectors together. The modes nearest Γ also stand for the longer waves that the mesh misses, so their shares, and those of the lowest frequencies, depend on the mesh.", "The grains' walls are taken to scatter every phonon.", "Wavevectors q are in the reciprocal axes of the conventional cell.", "The remaining notes are on the crystal's structure and ground state.", "The gap in r²SCAN is typically 20 to 30% too narrow, by our tests."], "values": {"conductivity_W_per_m_K": 61, "conductivity_by_axis_W_per_m_K": {"a": 39, "b": 39, "c": 100}, "isotopically_pure_conductivity_W_per_m_K": 71, "conductivity_in_100_nm_grains_W_per_m_K": 29, "lattice_thermal_diffusivity_mm2_per_s": 28, "isochoric_heat_capacity_MJ_per_m3_K": 2.21, "heat_carriers": {"median_free_path_nm": 89, "median_speed_km_per_s": 3.6, "median_lifetime_ps": 25, "percent_of_heat_capacity_that_carries_half_the_heat": 3.5}, "heat_carriers_along_the_best_direction": {"median_speed_km_per_s": 3.3, "median_lifetime_ps": 20, "percent_of_heat_capacity_that_carries_half_the_heat": 3.4}, "heat_carriers_along_the_worst_direction": {"median_speed_km_per_s": 2.8, "median_lifetime_ps": 34, "percent_of_heat_capacity_that_carries_half_the_heat": 1.0}, "frequency_below_which_heat_is_carried_cm-1": {"50%": 123, "90%": 279}, "percent_of_heat_by_frequency_cm-1": {"0 to 50": 14, "50 to 100": 30, "100 to 150": 16, "150 to 200": 13, "200 to 250": 11, "250 to 300": 9, "300 to 350": 4, "over 350": 3}, "percent_of_heat_by_branch": {"1": 17, "2": 22, "3": 15, "4": 3, "5": 3, "6": 4, "7 to 42": 36}, "modes_that_carry_the_most_heat": [{"branch": 3, "at": "q = (1/7, 0, 1/15)", "equivalent_wavevectors": 12, "frequency_cm-1": 76, "speed_km_per_s": 7.6, "lifetime_ps": 70, "percent_of_heat": 4.2}, {"branch": 2, "at": "q = (1/7, 0, 1/15)", "equivalent_wavevectors": 12, "frequency_cm-1": 49, "speed_km_per_s": 4.9, "lifetime_ps": 160, "percent_of_heat": 3.9}, {"branch": 3, "at": "q = (1/7, 0, 0)", "equivalent_wavevectors": 6, "frequency_cm-1": 53, "speed_km_per_s": 7.5, "lifetime_ps": 110, "percent_of_heat": 3.4}, {"branch": 1, "at": "q = (1/7, 0, 0)", "equivalent_wavevectors": 6, "frequency_cm-1": 25, "speed_km_per_s": 3.6, "lifetime_ps": 330, "percent_of_heat": 2.4}, {"branch": 3, "at": "q = (0, 0, 1/15)", "equivalent_wavevectors": 2, "frequency_cm-1": 65, "speed_km_per_s": 8.6, "lifetime_ps": 140, "percent_of_heat": 2.2}, {"branch": 1, "at": "q = (1/7, 0, 1/15)", "equivalent_wavevectors": 12, "frequency_cm-1": 37, "speed_km_per_s": 3.5, "lifetime_ps": 140, "percent_of_heat": 1.9}, {"branch": 2, "at": "q = (1/7, 0, 0)", "equivalent_wavevectors": 6, "frequency_cm-1": 25, "speed_km_per_s": 3.4, "lifetime_ps": 250, "percent_of_heat": 1.6}, {"branch": 2, "at": "q = (2/7, 0, 1/15)", "equivalent_wavevectors": 12, "frequency_cm-1": 72, "speed_km_per_s": 5.2, "lifetime_ps": 74, "percent_of_heat": 1.6}], "heat_capacity_weighted_anharmonic_linewidth_percent_of_frequency": 0.22, "cubic_forces_at_classical_thermal_displacements_percent_of_harmonic": 13, "four_phonon_percent_of_heat_carrying_phonons_scattering": 6, "tunnelling_percent_of_conductivity": 0}, "structure": {"cell": {"a": 8.044, "c": 3.08}, "sites": [["Ge", "6h", 0.1714, 0.4063, 0.25], ["N", "2c", "1/3", "2/3", 0.25], ["N", "6h", 0.3306, 0.3028, 0.25]], "relaxed_in": "r²SCAN", "starting_structure": "a calculated one from the Materials Project"}, "ground_state": {"method": "r²SCAN", "program": "dft", "energy_above_hull_meV_per_atom": 0, "magnetic_order": "none"}, "notes_on_the_results": {"notes": ["The conductivity would be 7% higher without four-phonon scattering, and 4% lower in the relaxation-time approximation.", "Our own correction for the longest sound waves, which phono3py's mesh samples poorly, gives 9% of the conductivity.", "A separate calculation of its harmonic spectrum, by frozen waves, found no imaginary mode at its own wavevectors."]}, "run_times": {"this_property": ["Drawing of randomly displaced supercells: 2 s on 4 vCPUs (AMD EPYC).", "r²SCAN single point, 58 runs: from 13 s (42 atoms, 2×2×2 k-mesh) to 31 s (70 atoms, 4 k-points) on 4 vCPUs, summing to 21 min.", "r²SCAN single point, 32 runs: from 6 s (56 atoms, 2×2×2 k-mesh) to 18 s (70 atoms, 12 k-points) on 16 vCPUs (AMD EPYC), summing to 5.1 min.", "r²SCAN DFPT permittivity and Born charges with their ground state (14 atoms, 144 k-points, 144-point k-mesh for the density and further k-points of its own for the field's response): 13 s on 16 vCPUs (AMD EPYC).", "phono3py and FourPhonon, phonon Boltzmann transport with three-phonon scattering and randomly sampled four-phonon processes, after a fit of force constants to given forces (14 atoms, 735 three-phonon q-points): 4.5 min on 16 vCPUs (AMD EPYC).", "Together these used 4.0 vCPU-hours."]}}